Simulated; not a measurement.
{"formula": "FeAl2B2", "space_group": "P4/mbm", "property": "phonon spectrum", "method": {"name": "harmonic phonons by finite displacements in r²SCAN", "program": "The DFT code for the forces and phonopy 4.13 for the interpolation, with our own scripts for the force constants and sums", "known_error": "In our tests on crystals that r²SCAN makes magnetic metals, the highest optical frequency at Γ, without any longitudinal shift, was typically 4% from the measured one and at worst 19% (12 crystals), but it gave a stable ferromagnet (hcp Co) a large imaginary mode in two programs."}, "notes": ["The force constants are from frozen waves at 7 distinct wavevectors, on a superlattice that is at least 12 Å across.", "The electrons are smeared by 0.15 eV, which weakens any anomaly that comes from the Fermi surface.", "The sums over the modes are given whether or not the crystal survives to each temperature, and leave out anharmonicity, thermal expansion, the electrons' part and the spins' part.", "The k-points can move a metal's low modes far: in our tests a denser mesh raised one by half in one metal, and made a large imaginary one real in another.", "The spectrum is that of this magnetic state, and weak moments that the real metal lacks could hide an instability.", "An instability that the Fermi surface causes between the calculated wavevectors could be missed, as could a weak one to a uniform strain.", "The Debye temperature is that of a Debye spectrum with the same mean frequency, and can lie far from the usual one, which rests on the sound waves.", "The dispersion's lines are in the reciprocal axes of the conventional cell, and run from Γ up to the wave that doubles the primitive cell. A point with * is interpolated, which is least sure for the lowest branches, and can make a real mode imaginary.", "The remaining notes are on the crystal's structure and ground state.", "r²SCAN puts the magnetic metals Cr, Fe and Co too low in energy beside many of their compounds, so one that has been made can seem unstable, most of all where that element is among its competing phases.", "r²SCAN can give a metal moments that are too large, or that the real one lacks, and can choose the wrong order."], "caution": "The crystal's structure or ground state is in some doubt; see the notes after the results.", "values": {"has_imaginary_modes": false, "highest_frequency_cm-1": 857, "optical_frequencies_at_gamma_cm-1": [220, 237, 237, 254, 288, 288, 299, 304, 306, 306, 310, 343, 343, 353, 411, 484, 484, 528, 535, 554, 554, 589, 610, 612, 612, 815, 852], "frequencies_at_zone_boundary_cm-1": {"X": [137, 137, 170, 170, 238, 238, 279, 279, 285, 285, 300, 300, 302, 302, 341, 341, 363, 363, 492, 492, 546, 546, 551, 551, 560, 560, 624, 624, 822, 822], "M": [149, 149, 203, 203, 232, 232, 250, 250, 290, 290, 302, 302, 318, 318, 335, 335, 368, 368, 499, 499, 539, 539, 545, 545, 545, 545, 636, 636, 822, 822], "Z": [191, 191, 191, 217, 232, 232, 263, 269, 269, 294, 297, 297, 322, 339, 339, 341, 357, 396, 467, 467, 550, 568, 568, 594, 611, 616, 616, 652, 836, 855], "R": [195, 195, 239, 239, 264, 264, 274, 274, 274, 274, 308, 308, 322, 322, 336, 336, 354, 354, 491, 491, 551, 551, 559, 559, 621, 621, 633, 633, 849, 849], "A": [201, 201, 250, 250, 270, 270, 290, 290, 298, 298, 301, 301, 332, 332, 334, 334, 351, 351, 461, 461, 546, 546, 572, 572, 619, 619, 648, 648, 857, 857]}, "dispersion_cm-1": {"(ζ, 0, 0)": {"ζ = 0": [0, 0, 0, 220, 237, 237, 254, 288, 288, 299, 304, 306, 306, 310, 343, 343, 353, 411, 484, 484, 528, 535, 554, 554, 589, 610, 612, 612, 815, 852], "ζ = 1/4*": [66, 93, 141, 198, 219, 245, 268, 280, 291, 292, 301, 302, 305, 319, 332, 351, 351, 391, 487, 490, 533, 536, 555, 556, 576, 582, 616, 625, 815, 841], "ζ = 1/2": [137, 137, 170, 170, 238, 238, 279, 279, 285, 285, 300, 300, 302, 302, 341, 341, 363, 363, 492, 492, 546, 546, 551, 551, 560, 560, 624, 624, 822, 822]}, "(ζ, ζ, 0)": {"ζ = 0": [0, 0, 0, 220, 237, 237, 254, 288, 288, 299, 304, 306, 306, 310, 343, 343, 353, 411, 484, 484, 528, 535, 554, 554, 589, 610, 612, 612, 815, 852], "ζ = 1/4*": [91, 122, 186, 194, 216, 255, 260, 267, 280, 289, 296, 305, 310, 321, 337, 346, 349, 383, 489, 494, 534, 537, 549, 557, 567, 567, 623, 630, 816, 834], "ζ = 1/2": [149, 149, 203, 203, 232, 232, 250, 250, 290, 290, 302, 302, 318, 318, 335, 335, 368, 368, 499, 499, 539, 539, 545, 545, 545, 545, 636, 636, 822, 822]}, "(0, 0, ζ)": {"ζ = 0": [0, 0, 0, 220, 237, 237, 254, 288, 288, 299, 304, 306, 306, 310, 343, 343, 353, 411, 484, 484, 528, 535, 554, 554, 589, 610, 612, 612, 815, 852], "ζ = 1/4*": [121, 121, 178, 196, 238, 238, 258, 276, 276, 298, 305, 305, 323, 326, 341, 341, 355, 371, 483, 483, 548, 557, 557, 593, 603, 610, 610, 621, 834, 857], "ζ = 1/2": [191, 191, 191, 217, 232, 232, 263, 269, 269, 294, 297, 297, 322, 339, 339, 341, 357, 396, 467, 467, 550, 568, 568, 594, 611, 616, 616, 652, 836, 855]}}, "density_of_states": {"bin_width_cm-1": 50, "percent_of_modes": [0, 1, 2, 7, 8, 18, 18, 6, 0, 7, 6, 10, 10, 0, 0, 0, 5, 2]}, "mean_frequency_cm-1": 410, "mean_frequency_by_element_cm-1": {"Fe": 242, "Al": 318, "B": 585}, "debye_temperature_of_the_mean_frequency_K": 786, "widest_gap_cm-1": 163, "branch_groups": [{"branches": 18, "range_cm-1": [0, 411], "kinetic_energy_percent": {"Al": 62, "Fe": 33}}, {"branches": 2, "range_cm-1": [461, 499], "kinetic_energy_percent": {"B": 83, "Al": 14}}, {"branches": 8, "range_cm-1": [528, 652], "kinetic_energy_percent": {"B": 92}}, {"branches": 2, "range_cm-1": [815, 857], "kinetic_energy_percent": {"B": 98}}], "zero_point_energy_meV_per_atom": 76.2, "vibrational_free_energy_meV_per_atom": {"50 K": 76, "100 K": 76, "200 K": 70, "298 K": 59, "600 K": -12, "1000 K": -159}, "vibrational_entropy_J_per_K_mol_atoms": {"50 K": 0.2, "100 K": 2.0, "200 K": 8.3, "298 K": 14.6, "600 K": 29.1, "1000 K": 41.2}, "isochoric_heat_capacity_J_per_K_mol_atoms": {"50 K": 0.8, "100 K": 5.1, "200 K": 13.4, "298 K": 18.0, "600 K": 22.8, "1000 K": 24.1}, "isochoric_specific_heat_at_298_K_J_per_g_K": 0.685, "mean_on_site_force_constant_N_per_m": {"Fe": 210, "Al": 173, "B": 232}, "rms_displacement_along_one_axis_at_298_K_Å": {"Fe": 0.058, "Al": 0.063, "B": 0.064}, "rms_displacement_along_one_axis_at_0_K_Å": {"Fe": 0.037, "Al": 0.046, "B": 0.054}, "rms_displacement_by_axis_at_298_K_Å": {"Fe": {"c": 0.068, "perpendicular to c": 0.052}, "Al": {"c": 0.066, "perpendicular to c": 0.062}, "B": {"c": 0.064, "perpendicular to c": 0.065}}}, "structure": {"cell": {"a": 5.497, "c": 3.153}, "sites": [["Fe", "2a", 0, 0, 0], ["Al", "4h", 0.1855, 0.6855, 0.5], ["B", "4g", 0.3906, 0.8906, 0]], "relaxed_in": "r²SCAN", "starting_structure": "a calculated one from the Alexandria database"}, "ground_state": {"method": "r²SCAN", "program": "dft", "energy_above_hull_meV_per_atom": 68, "magnetic_order": "antiferromagnetic", "kind_of_order_is_decided_in_this_method": false}, "notes_on_the_results": {"notes": ["The zone's boundary is listed only where a wave doubles the cell. The softest mode there has 62% of its kinetic energy on Fe and 28% on Al, and moves the atoms mostly along c. Fe moves furthest.", "The forces are those of its calculated antiferromagnetic order at 0 K.", "The remaining notes are on the crystal's structure and ground state.", "The magnetic order is undecided, since the lowest states are too close to rank with confidence."]}, "run_times": {"this_property": ["r²SCAN single point, 34 runs (spin-polarised): from 18 s (10 atoms, 1,024 k-points) to 5.3 min (40 atoms, 256 k-points) on 16 vCPUs (AMD EPYC), summing to 73 min.", "phonopy, phonon spectrum and thermal properties from given force constants (10 atoms): 1 s on 4 vCPUs (AMD EPYC).", "phonopy, phonon density of states from given force constants (10 atoms): 2 s on 4 vCPUs (AMD EPYC).", "phonopy, phonon dispersion from given force constants (10 atoms): 2 s on 4 vCPUs (AMD EPYC).", "Together these used 19 vCPU-hours."]}}